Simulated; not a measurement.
{"formula": "SrRh2Cu", "space_group": "R3m", "property": "electric field gradients and quadrupole couplings", "method": {"name": "r²SCAN", "program": "dft", "known_error": "In our tests on 74 crystals, none a known magnet or with a U, 83 quadrupole couplings lay typically 10% from the measured ones, but small ones can be far off, and in four salts with nearly degenerate d orbitals Fe's Mössbauer splittings were mostly 1.6 to 3 times too large."}, "notes": ["The gradients are for atoms at rest. Vzz is the tensor's principal value of largest size. A coupling is the size of eQVzz/h, for the isotope's tabulated quadrupole moment Q (Stone, IAEA, INDC(NDS)-0833, 2021). A site's number counts its element's sites in the structure's order.", "The gradients are those of the magnetic state, whose order, uneven filling of the orbitals or slight distortion can give a site a gradient or an asymmetry that the structure's symmetry forbids. Where it makes a site's atoms differ, the largest is given. An NQR line leaves out the hyperfine field of that order, which would split it.", "The remaining notes are on the crystal's structure and ground state.", "r²SCAN can give a metal moments that are too large, or that the real one lacks, and can choose the wrong order."], "caution": "Some of these results are doubtful; see the notes after them.", "structure": {"cell": {"a": 4.319, "c": 15.652}, "sites": [["Sr", "3a", 0, 0, 0], ["Rh", "3a", 0, 0, 0.188], ["Rh", "3a", 0, 0, 0.5119], ["Cu", "3a", 0, 0, 0.8112]], "relaxed_in": "r²SCAN", "starting_structure": "a calculated one from the Alexandria database"}, "values": {"sites": {"Sr": {"Vzz_1e21_V_per_m2": -8.9, "asymmetry": 0.0, "isotope": "87Sr", "quadrupole_coupling_size_MHz": 65.6, "highest_NQR_line_MHz": 10.9}, "Rh1": {"Vzz_1e21_V_per_m2": 2.43, "asymmetry": 0.0}, "Rh2": {"Vzz_1e21_V_per_m2": 0.91, "asymmetry": 0.0}, "Cu": {"Vzz_1e21_V_per_m2": 4.43, "asymmetry": 0.0, "Vzz_axis": "along c", "isotope": "63Cu", "quadrupole_coupling_size_MHz": 23.6, "highest_NQR_line_MHz": 11.8}}}, "ground_state": {"method": "r²SCAN", "program": "dft", "energy_above_hull_meV_per_atom": 57, "magnetic_order": "ferromagnetic", "kind_of_order_is_decided_in_this_method": false}, "notes_on_the_results": {"notes": ["By Löwdin's projections, Cu's d orbitals hold 9.72 electrons, and dxy + dx²−y² − (dxz + dyz)/2 − dz² is −0.08, with z along the axis of Vzz. These counts move charge from anions to cations, so they compare only between sites with like neighbours, and to about 0.03 electron. A positive imbalance makes Vzz more positive, but uneven p orbitals, which aren't counted, often outweigh it.", "At Sr, Rh1 and Rh2, a coarser mesh of k-points may change the gradient by up to a quarter, or by 0.04 × 10²¹ V/m² where it is small.", "The remaining notes are on the crystal's structure and ground state.", "The magnetic order is undecided, since the lowest states are too close to rank with confidence.", "The ground state leaves out spin–orbit coupling, which is strong on Rh, and can change or remove the moments, and with them the order and any gap."]}, "run_times": {"this_property": ["r²SCAN single point with electric field gradients, 2 runs (4 atoms, spin-polarised): 74 s (5,400 k-points) and 2.0 min (16,000 k-points) on 16 vCPUs (AMD EPYC).", "r²SCAN single point (4 atoms, 3,200 k-points, spin-polarised): 58 s on 16 vCPUs (AMD EPYC).", "Together these used 67 vCPU-minutes."]}}